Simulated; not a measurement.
{"formula": "AgSc5Te8", "space_group": "F-43m", "property": "band gap", "method": {"name": "HSE06, without phonons or spin–orbit coupling, but for the values that name the coupling", "program": "dft", "known_error": "In our tests on 80 compounds of Cu or Ag, HSE06 missed the measured gap by 0.35 eV on average, and was usually too narrow."}, "notes": ["The change that spin–orbit coupling makes to the gap is from HSE06 made self-consistent with it."], "values": {"band_gap_eV": 1.41, "gap_type": "direct", "valence_top_at": "Γ", "conduction_bottom_at": "Γ", "least_direct_gap_eV": 1.41, "band_gap_with_spin_orbit_eV": 1.17, "least_direct_gap_with_spin_orbit_eV": 1.17}, "structure": {"cell": {"a": 12.068}, "sites": [["Ag", "4a", 0, 0, 0], ["Sc", "4c", 0.25, 0.25, 0.25], ["Sc", "16e", 0.6305, 0.6305, 0.6305], ["Te", "16e", 0.3831, 0.3831, 0.3831], ["Te", "16e", 0.8686, 0.8686, 0.8686]], "relaxed_in": "r²SCAN+rVV10", "starting_structure": "a calculated one from the Alexandria database"}, "ground_state": {"method": "r²SCAN+rVV10", "program": "dft", "energy_above_hull_meV_per_atom": 65, "band_gap_eV": 0.98, "band_gap_with_spin_orbit_eV": 0.77, "magnetic_order": "none"}, "run_times": {"this_property": ["HSE06 single point, 3 runs (14 atoms): from 11 s (2×2×2 k-mesh) to 48 s (4×4×4 k-mesh) on 16 vCPUs (AMD EPYC), summing to 1.7 min.", "HSE06+SOC single point (14 atoms, 2×2×2 k-mesh): 68 s on 16 vCPUs (AMD EPYC).", "Together these used 45 vCPU-minutes."]}}